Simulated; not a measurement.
{"formula": "TiCu9", "space_group": "C2/m", "property": "optical response and colour of a metal", "method": {"name": "r²SCAN", "program": "dft", "known_error": "In our tests on 21 metals, its reflectance near 633 nm missed the measured one by 4 percentage points in the median, but by 19 to 28 in copper, TiN and AuAl₂, and in an earlier test by 38 in VN."}, "notes": ["The spectrum is that of independent particles, without local fields or spin–orbit coupling. The free electrons' damping isn't calculated, but taken as 0.1 eV. The transitions between bands are smeared by 0.1 eV, and their lifetimes, which would smooth peaks and dips, are left out.", "A reflectance is a flat surface's at normal incidence, and the colour is that of its mirror reflection in daylight. They and ε are means over polarisations. The film is free-standing and has that mean ε, and the sunlight is AM1.5G. The sphere is far smaller than the wavelength, and a value for a range is a mean over photon energy.", "r²SCAN puts the filled d bands of Cu too high, so any transitions from them begin too low, in a true metal by some tenths of an eV.", "The lowest plasmon is taken as the first energy at which ε₁ rises through zero with an ε₂ under 2, or under 5 if that zero is sharp. The strongest peak of energy loss can lie far higher. Over 8 eV ε₁ often grazes zero, so the plasmon can be many eV wide, and another zero could have counted. Its energy hasn't been tested against measurement."], "values": {"unscreened_plasma_energy_of_free_electrons_eV": 4.09, "least_unscreened_plasma_energy_over_polarisations_eV": 3.32, "polarisation_of_plasmon_and_onset": "in the direction in which the crystal conducts best", "lowest_plasmon_eV": 11.23, "interband_onset_eV": null, "reflectance_percent": {"450 nm": 64, "550 nm": 67, "633 nm": 64, "650 nm": 64}, "permittivity_at_633_nm": {"ε1": -6.8, "ε2": 31}, "interband_ε2": {"0.5 eV": 62, "0.75 eV": 62, "1 eV": 44, "1.25 eV": 36, "1.5 eV": 33, "2 eV": 30, "3 eV": 11, "5 eV": 5.9}, "plasmonic_quality_−ε1/ε2_at_633_nm": 0.22, "colour_CIELAB": {"L*": 85, "a*": -3, "b*": 2, "C*": 3}, "sunlight_absorbed_by_an_opaque_piece_percent": 35, "daylight_through_a_10_nm_film_percent": 16, "width_of_hyperbolic_range_eV": 0.0, "absorption_of_a_small_sphere_in_water_um2_per_um3": {"400 to 700 nm": 13, "700 to 1350 nm": 3.9}, "mean_interband_ε2_from_800_to_2500_nm": 46}, "structure": {"cell": {"a": 8.095, "b": 3.599, "c": 8.182, "beta": 90.68}, "sites": [["Ti", "2a", 0, 0, 0], ["Cu", "2d", 0, 0.5, 0.5], ["Cu", "4i", 0.0982, 0, 0.3071], ["Cu", "4i", 0.2027, 0, 0.5992], ["Cu", "4i", 0.3, 0, 0.8963], ["Cu", "4i", 0.3977, 0, 0.2075]], "relaxed_in": "r²SCAN", "starting_structure": "a guess, made by putting other elements into a known structure and scaling its cell"}, "ground_state": {"method": "r²SCAN", "program": "dft", "energy_above_hull_meV_per_atom": 24, "magnetic_order": "none"}, "notes_on_the_results": {"notes": ["The free electrons' plasma energy is 4.09 eV (4.5 along b, 4.4 at 36° from a and 3.3 at 37° from c). The plasmon is given for light polarised in the direction in which the crystal conducts best. With the transitions between bands, the lowest plasmon lies at 11.23 eV, where that polarisation's ε₁ rises through zero and ε₂, with the free electrons' part, is 1.6.", "Up to 8 eV, the mean ε₂ of the transitions between bands has a local peak of 6.9 at 5.3 eV. For light polarised in the direction in which the crystal conducts best, the ε₂ of the transitions between bands is already over 1 at 0.3 eV, the lowest energy that is looked at, so no onset is given. A clear window, in which it stays under 1 just above the plasmon, is looked for only where the plasmon lies under 5 eV.", "At 633 nm, depending on the polarisation, the reflectance runs from 61 to 67%, a contrast of 6 points.", "The absorption of a small sphere of it in water has no strong, clear peak between 0.5 and 5 eV, but rises to 75 μm² per μm³ by 5 eV. The sphere's plasmon needs ε₁ near −3.5 and a small ε₂.", "From 1.01 eV to 1.76 eV, ε₁ is negative for one polarisation and positive for another, and that is the widest of several such stretches. But to count as hyperbolic it has to be larger in size than ε₂ in both, and no such range is 0.05 eV wide. Within that stretch it comes nearest at 1.41 eV, where ε is −9.4 + 33i along b and 8.8 + 31i at 23° from a."]}, "run_times": {"this_property": ["r²SCAN single point with independent-particle optics (10 atoms, 576 k-points, 144-point k-mesh for the optics, 137 bands, k·p interpolation between the k-points): 35 s on 16 vCPUs (AMD EPYC)."]}}